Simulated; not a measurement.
{"formula": "Pb2VF8", "space_group": "C2/m", "property": "Bader charges", "method": {"name": "r²SCAN+U (U = 1 eV on V), with Bader's analysis of the density", "program": "our DFT code", "known_error": "In our tests on over 100 crystals, our DFT code's and VASP's mean charges of an element differed by 0.01 e in the median, and by about 0.3 e at most, in perchlorates, where our DFT code's match a calculation with all the electrons."}, "notes": ["Sites are numbered by element in the order of the structure's list, and are given only where an element's atoms differ by 0.05 e or more.", "A Bader charge is not an oxidation state: in a salt it's usually smaller, and in an alloy it also counts how the atoms share the space.", "Our own script averages the atoms' charges, and gives any maximum of the density on a bond between two like atoms of a non-metal or metalloid to those atoms.", "The values leave out spin–orbit coupling.", "The remaining notes are on the crystal's structure and ground state.", "In our tests on five chlorides and bromides, the gap in r²SCAN with a U was up to 1.5 eV too narrow. We have tested no fluoride, whose gap may be several eV too narrow.", "r²SCAN+U can choose the wrong magnetic order, or give one to a crystal that really has none.", "A U can give moments to a compound with one d electron that really has none, as it does the metal SrVO₃, and VO₂, whose ions really pair."], "caution": "The crystal's structure or ground state is in some doubt; see the notes after the results.", "structure": {"cell": {"a": 10.349, "b": 7.516, "c": 4.749, "beta": 109.66}, "sites": [["Pb", "4i", 0.3421, 0, 0.6465], ["V", "2a", 0, 0, 0], ["F", "4i", 0.1094, 0, 0.7814], ["F", "4i", 0.4168, 0, 0.1912], ["F", "8j", 0.1141, 0.176, 0.2477]], "relaxed_in": "r²SCAN+U (U = 1 eV on V)", "starting_structure": "a calculated one from the Alexandria database"}, "values": {"mean_charges_e": {"Pb": 1.66, "V": 2.45, "F": -0.72}, "charges_of_unlike_sites_e": {"F1": -0.64, "F2": -0.78, "F3": -0.73}, "mean_basin_volumes_Å3": {"Pb": 21.1, "V": 6.5, "F": 15.4}}, "ground_state": {"method": "r²SCAN+U", "program": "our DFT code", "energy_above_hull_meV_per_atom": 0, "magnetic_order": "antiferromagnetic", "kind_of_order_is_decided_in_this_method": false}, "notes_on_the_results": {"notes": ["The remaining notes are on the crystal's structure and ground state.", "The magnetic order is undecided, since the lowest states are too close to rank with confidence.", "The gap depends on the order: in r²SCAN+U and on the same k-points, another state, with a net moment of 1.0 μB per formula unit, has a gap that is 0.16 eV narrower."]}, "run_times": {"this_property": ["Our DFT code, r²SCAN+U single point with Bader charges (22 atoms, 112 k-points, spin-polarised): 49 s on 16 vCPUs (Intel Xeon)."]}}